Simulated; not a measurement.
{"formula": "MgCdSe2", "space_group": "P3m1", "property": "point defect", "of": {"defect": "Tm on Cd's site"}, "method": {"name": "HSE06 supercell at one k-point, with the atoms held where r²SCAN+rVV10 left them after a search in PBEsol, and corrected for its size, with the 4f electrons of Tm held in the core, as many as Tm³⁺ has", "program": "VASP 6.6.1, with our DFT code for the band gap and the permittivities, and pydefect 0.10.1 for the correction", "known_error": "This sort of defect wasn't checked systematically, but donors' levels deeper than 0.1 eV were 0.3 eV from measured ones on average, and anion vacancies' 0.5 eV; any level at which the 4f shell of Tm gains or loses an electron is missing, and so is any charge that needs one."}, "notes": ["Charges from +1 to −1 were calculated, in a supercell of 48 atoms whose images lie 11.0 Å apart. There, at one mean-value k-point, away from Γ, VASP relaxed eleven defect structures with PBEsol, and then, with r²SCAN+rVV10, the best at each charge that the defect held. A relaxation stops, often at its first step in the second functional, once it is predicted to gain under 4 meV more in the first or 8 meV in the second, and that gain is counted. One that runs out of steps may have up to 50 meV left. The size correction (after Kumagai and Oba) uses a static permittivity of 7.8 to 8.2 by axis.", "Only the nearest neighbours are listed, so longer bonds may be left out.", "A shallow level's depth isn't the hybrid's own, since the model takes its mass and permittivity from the study in r²SCAN.", "The remaining notes are on the crystal's structure and ground state.", "The gap in r²SCAN+rVV10 is typically 20 to 30% too narrow, by our tests."], "caution": "Some of these results are doubtful; see the notes after them.", "structure": {"cell": {"a": 4.262, "c": 6.922}, "sites": [["Mg", "1a", 0, 0, 0], ["Cd", "1b", "1/3", "2/3", 0.4932], ["Se", "1a", 0, 0, 0.6285], ["Se", "1b", "1/3", "2/3", 0.1111]], "relaxed_in": "r²SCAN+rVV10", "starting_structure": "a calculated one from the Open Quantum Materials Database"}, "values": {"host_band_gap_eV": 2.36, "stable_charges": [1, 0], "transition_levels": [{"charges": "+1/0", "above_valence_band_eV": 2.33, "below_conduction_band_eV": 0.04, "kind": "shallow donor"}]}, "ground_state": {"method": "r²SCAN+rVV10", "program": "our DFT code", "energy_above_hull_meV_per_atom": 13, "magnetic_order": "none"}, "notes_on_the_results": {"notes": ["VASP then ran HSE06 on two of the defect's structures and on the perfect cell, with the atoms held. Those are the states that were stable in r²SCAN or might become so, and the hybrid hasn't tested any other charge. The valence-band top is the perfect cell's highest level, moved by r²SCAN's step from its k-point to the true top, and the gap of 2.4 eV is HSE06's by our DFT code.", "As the Fermi level rises through the gap, the defect's charge goes from +1 to 0. (+1/0) is shallow: no deeper state of its electron was found, and a hydrogen-like model with a calculated band mass of 0.17 free-electron masses binds it by roughly 0.036 eV. No negative state was found to be stable in the gap.", "Counting from the valence-band top, the study from r²SCAN+rVV10's energies, in the same gap, has (+1/0) shallow, about 0.036 eV from the conduction-band bottom by a hydrogen-like model.", "At a charge of +1, it has 4 Se at 2.67 to 2.71 Å, where Cd had 4 Se at 2.64 Å.", "In HSE06 some of the charge is in a band at a charge of 0, so that state is left out.", "The 4f electrons of Tm are held in the core, so any band edge, level or trapping that they would bring is left out. At a charge of −1 the extra electrons spread widely from each of the search's usual starting structures that settled in PBEsol, whose conduction band lies too low. So four distorted starting structures were relaxed again at a k-point where that band lies 0.73 eV higher. The lowest structure that kept those electrons localised was relaxed in r²SCAN+rVV10 at the usual k-point, and kept them there too.", "These further numbers aren't settled. A state at a charge of 0 isn't counted, since some of the charge is in a band. If it is counted, then by HSE06's own states, at +1 and 0, (+1/0) lies 0.64 eV inside the conduction band. The energy of so spread an electron depends on the cell. At its one k-point, the perfect crystal's lowest empty level lies 0.98 eV above the conduction-band bottom, and the electron gains up to 0.10 eV by exchange with itself."]}, "run_times": {"this_property": ["Our DFT code, r²SCAN single point, 2 runs (4 atoms): 7 s (108 k-points) and 9 s (450 k-points) on 4 vCPUs (AMD EPYC).", "Our DFT code, r²SCAN single point with band energies, 2 runs (4 atoms, 108 k-points): 6 s (bands at 3 k-points) and 8 s (bands at 69 k-points) on 4 vCPUs (AMD EPYC).", "Our DFT code, HSE06 single point (4 atoms, 108 k-points): 12 s on 16 vCPUs (Intel Xeon).", "Our DFT code, r²SCAN single point with band energies (4 atoms, 240 k-points, bands at 4 k-points): 10 s on 4 vCPUs (Intel Xeon).", "Our DFT code, r²SCAN DFPT Γ-point phonons, permittivity and Born charges with their ground state (4 atoms, 196 k-points, further k-points of its own for the field's response): 58 s on 4 vCPUs (Intel Xeon).", "pydefect, finite-size charge corrections, 12 runs: 2 to 3 s each on 4 vCPUs (AMD EPYC), summing to 28 s.", "Its runs, timed or not, include those on the perfect crystal, and the semilocal search for the defect's structures."]}}